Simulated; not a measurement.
{"formula": "AgNiSbS3", "space_group": "P2_12_12_1", "property": "band gap", "method": {"name": "HSE06, without phonons or spin–orbit coupling, but for the values that name the coupling", "program": "dft", "known_error": "In our tests on eight compounds of Cr, Fe, Co or Ni without moments, HSE06's gap was always wider than the measured one, by 0.5 to 2.3 eV, about as much as it lay above plain r²SCAN's."}, "notes": ["HSE06's band edges were sought on its k-mesh, at points where the ground state's bands lie at or near their edges, and where its own levels pointed to a narrower gap. So a place that symmetry doesn't fix is usually taken from those bands, and is only rough.", "The change that spin–orbit coupling makes to the gap is from HSE06 made self-consistent with it.", "Coordinates of k are in the reciprocal axes of the conventional cell."], "structure": {"cell": {"a": 5.075, "b": 7.727, "c": 13.024}, "sites": [["Ag", "4a", 0.0277, 0.1283, 0.4399], ["Ni", "4a", 0.018, 0.6125, 0.7445], ["Sb", "4a", -0.0054, 0.1524, 0.1333], ["S", "4a", 0.1638, 0.1246, 0.911], ["S", "4a", 0.1952, 0.3563, 0.7097], ["S", "4a", 0.2126, 0.6047, 0.8942]], "relaxed_in": "r²SCAN", "starting_structure": "a calculated one from the Open Quantum Materials Database"}, "values": {"band_gap_eV": 1.72, "gap_type": "indirect", "valence_top_at": "zone-boundary point k = (0.5, 0.5, 0)", "conduction_bottom_at": "near k = (0.34, 0, 0)", "least_direct_gap_eV": 1.78, "least_direct_gap_at": "near k = (0.27, 0, 0)", "band_gap_with_spin_orbit_eV": 1.71, "least_direct_gap_with_spin_orbit_eV": 1.77}, "ground_state": {"method": "r²SCAN", "program": "dft", "energy_above_hull_meV_per_atom": 33, "band_gap_eV": 0.69, "band_gap_with_spin_orbit_eV": 0.67, "magnetic_order": "none"}, "run_times": {"this_property": ["HSE06 single point with band energies (24 atoms, 30 k-points, bands at 12 k-points): 78 s on 32 vCPUs (AMD EPYC).", "HSE06 single point with band energies (24 atoms, 8 k-points, bands at 4 k-points): 46 s on 16 vCPUs (AMD EPYC).", "HSE06+SOC single point with band energies (24 atoms, 8 k-points, bands at 4 k-points): 3.1 min on 32 vCPUs (AMD EPYC).", "Together these used 2.5 vCPU-hours."]}}